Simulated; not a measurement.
{"formula": "Sc2HfRh3Ge3", "space_group": "Amm2", "property": "relaxed structure and formation energy", "method": {"name": "r²SCAN", "program": "dft", "known_error": "On alloys and other crystals with few anions or none in our tests, it missed measured formation enthalpies by 0.05 eV per atom and volumes by 1.5% on average. Its competing phases and elements may have used any of our builds. Put on one zero, their energies agreed within 0.13 meV per atom in nine of ten, but about one magnetic run in fifty ended in another state."}, "notes": ["A learned potential took the relaxation's first steps, and DFT finished it. No distortion of lower symmetry was looked for, except any that an order of spins or orbitals brings, so the crystal may be unstable against one.", "The values with spin–orbit coupling rest on a further run, with no atom moved. All the others leave it out.", "The hull is built from a list of measured and predicted phases of these elements, in the same method. Most of those were relaxed by a learned potential and then loosely by DFT, which in a few left the potential's cell as it was.", "In our tests the cohesive energies of 22 transition metals missed by 0.4 eV per atom on average, and a compound carries its elements' errors in proportion.", "The states at the Fermi level are averaged over about 0.1 eV.", "A label such as Rh1 counts that element's sites, in the structure's order.", "The formation energy is relative to hcp Sc (ferromagnetic in r²SCAN, unlike the real metal; the moments lower that metal by about 40 meV per Sc atom), hcp Hf, fcc Rh and diamond Ge.", "Our list of phases has no other structure of this formula, so none was compared."], "values": {"formation_energy_eV_per_atom": -1.018, "energy_above_hull_meV_per_atom": 0, "cohesive_energy_eV_per_atom": 5.73, "band_gap_eV": 0.0, "states_at_fermi_level_per_eV_per_atom": 0.47, "unenhanced_sommerfeld_coefficient_mJ_per_K2_per_mol_of_atoms": 1.11, "density_g_per_cm3": 8.97, "volume_Å3_per_atom": 16.36, "magnetic_order": "none", "formation_energy_with_spin_orbit_eV_per_atom": -1.016, "band_gap_with_spin_orbit_eV": 0.0, "states_at_fermi_level_with_spin_orbit_per_eV_per_atom": 0.47, "dimensions_of_bonding": 3, "is_polar": true, "nearest_neighbours_Å": {"Rh–Ge": 2.52, "Sc–Ge": 2.76, "Hf–Ge": 2.78}, "neighbours": {"Sc": "5 Ge (2 at 2.76, 2 at 2.77 and 1 at 2.79 Å), 6 Rh (2 at 2.94, 2 at 3.11 and 2 at 3.13 Å), 2 Hf at 3.43 and 3.44 Å and 2 Sc at 3.44 Å", "Hf": "5 Ge (4 at 2.78 and 1 at 2.81 Å), 6 Rh (2 at 2.93 and 4 at 3.09 Å) and 4 Sc (2 at 3.43 and 2 at 3.44 Å)", "Rh1": "4 Ge (2 at 2.52 and 2 at 2.56 Å), 2 Rh at 2.83 Å, 2 Hf at 2.93 Å and 4 Sc at 3.11 Å", "Rh2": "4 Ge (2 at 2.52, 1 at 2.55 and 1 at 2.56 Å), 2 Rh at 2.77 and 2.83 Å, 4 Sc (2 at 2.94 and 2 at 3.13 Å) and 2 Hf at 3.09 Å", "Ge1": "6 Rh at 2.52 Å, 2 Sc at 2.79 Å and 1 Hf at 2.81 Å", "Ge2": "3 Rh (1 at 2.55 and 2 at 2.56 Å), 4 Sc (2 at 2.76 and 2 at 2.77 Å) and 2 Hf at 2.78 Å"}, "shortest_distances_of_other_pairs_Å": {"Ge–Ge": 3.82, "Hf–Hf": 3.86}, "lowest_mixture_of_other_formulas": [{"formula": "ScRhGe", "space_group": "P-62m", "share_of_atoms": 0.667, "formation_energy_eV_per_atom": -1.055, "structure_is_from": "the Materials Project"}, {"formula": "HfRhGe", "space_group": "Pnma", "share_of_atoms": 0.333, "formation_energy_eV_per_atom": -0.935, "structure_is_from": "the Materials Project"}], "energy_above_that_mixture_meV_per_atom": -2}, "structure": {"cell": {"a": 3.863, "b": 11.476, "c": 6.643}, "sites": [["Sc", "4d", 0, 0.2111, 0], ["Hf", "2a", 0, 0, 0.3671], ["Rh", "2b", 0.5, 0, 0.0348], ["Rh", "4e", 0.5, 0.1209, 0.6637], ["Ge", "2a", 0, 0, 0.7906], ["Ge", "4e", 0.5, 0.1677, 0.288]], "relaxed_in": "r²SCAN", "before_relaxation": {"source": "a calculated one from the Open Quantum Materials Database", "space_group": "Amm2", "cell": {"a": 3.882, "b": 11.562, "c": 6.68}, "sites": [["Sc", "4d", 0, 0.2114, 0], ["Hf", "2a", 0, 0, 0.3648], ["Rh", "2b", 0.5, 0, 0.0362], ["Rh", "4e", 0.5, 0.1215, 0.6638], ["Ge", "2a", 0, 0, 0.7896], ["Ge", "4e", 0.5, 0.1678, 0.2884]]}}, "notes_on_the_results": {"notes": ["The relaxed crystal is itself among the listed phases, one from OQMD.", "No lower state came from starting with parallel or opposed spins."]}, "run_times": {"relaxation_and_ground_state": ["The learned potential PET-MAD, first guess at the structure, which DFT may not use (9 atoms): 13 s on 4 vCPUs (AMD EPYC).", "r²SCAN single point, 8 runs (9 atoms): from 14 s (224 k-points, light settings) to 38 s (648 k-points) on 4 vCPUs (AMD EPYC), summing to 3.1 min.", "r²SCAN single point, 4 runs (spin-polarised, light settings): from 12 s (9 atoms, 224 k-points) to 23 s (18 atoms, 128 k-points) on 16 vCPUs (AMD EPYC), summing to 78 s.", "r²SCAN relaxation (9 atoms, 240 k-points, 5 steps): 11 s on 16 vCPUs (AMD EPYC).", "r²SCAN single point with band energies (9 atoms, 300 k-points, bands at 265 k-points): 22 s on 16 vCPUs (AMD EPYC).", "r²SCAN single point with density of states (9 atoms, 150 k-points, 1,200-point k-mesh for the density of states): 9 s on 16 vCPUs (AMD EPYC).", "r²SCAN+SOC single point with density of states (9 atoms, 150 k-points, 1,200-point k-mesh for the density of states): 46 s on 16 vCPUs (AMD EPYC).", "Together these used 57 vCPU-minutes."]}}